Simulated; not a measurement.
{"formula": "Y6BiAs2S3", "space_group": "C2/m", "property": "relaxed structure and formation energy", "method": {"name": "r²SCAN", "program": "dft", "known_error": "On compounds other than oxides and halides in our tests, it missed measured formation enthalpies by 0.06 eV per atom and volumes by 1.6% on average. Its competing phases and elements may have used any of our builds. Put on one zero, their energies agreed within 0.13 meV per atom in nine of ten, but about one magnetic run in fifty ended in another state."}, "notes": ["A learned potential took the relaxation's first steps, and DFT finished it. No distortion of lower symmetry was looked for, except any that an order of spins or orbitals brings, so the crystal may be unstable against one.", "The values with spin–orbit coupling rest on a further run, with no atom moved. All the others leave it out.", "The hull is built from a list of measured and predicted phases of these elements, in the same method. Most of those were relaxed by a learned potential and then loosely by DFT, which in a few left the potential's cell as it was.", "In our tests the cohesive energies of 22 transition metals missed by 0.4 eV per atom on average, and a compound carries its elements' errors in proportion.", "Without spin–orbit coupling, which lowers free atoms of Tl, Pb, Bi and Po, the cohesive energy is too high.", "The states at the Fermi level are averaged over about 0.1 eV.", "A label such as Y1 counts that element's sites, in the structure's order.", "Our list of phases has no other structure of this formula, so none was compared."], "structure": {"cell": {"a": 17.74, "b": 4.081, "c": 8.166, "beta": 102.81}, "sites": [["Y", "4i", 0.1674, 0, 0.5825], ["Y", "4i", 0.1746, 0, 0.0912], ["Y", "4i", 0.499, 0, 0.7268], ["Bi", "2a", 0, 0, 0], ["As", "4i", 0.3326, 0, 0.6656], ["S", "2c", 0, 0, 0.5], ["S", "4i", 0.3348, 0, 0.1676]], "relaxed_in": "r²SCAN", "before_relaxation": {"source": "a calculated one from the Alexandria database", "space_group": "C2/m", "cell": {"a": 17.805, "b": 4.087, "c": 8.189, "beta": 102.89}, "sites": [["Y", "4i", 0.1676, 0, 0.5828], ["Y", "4i", 0.1754, 0, 0.0903], ["Y", "4i", 0.4994, 0, 0.7258], ["Bi", "2a", 0, 0, 0], ["As", "4i", 0.3329, 0, 0.6663], ["S", "2c", 0, 0, 0.5], ["S", "4i", 0.3352, 0, 0.1681]]}}, "values": {"formation_energy_eV_per_atom": -1.899, "energy_above_hull_meV_per_atom": 50, "cohesive_energy_eV_per_atom": 5.37, "band_gap_eV": 0.0, "states_at_fermi_level_per_eV_per_atom": 0.34, "unenhanced_sommerfeld_coefficient_mJ_per_K2_per_mol_of_atoms": 0.8, "density_g_per_cm3": 5.69, "volume_Å3_per_atom": 24.02, "magnetic_order": "none", "formation_energy_with_spin_orbit_eV_per_atom": -1.896, "band_gap_with_spin_orbit_eV": 0.0, "states_at_fermi_level_with_spin_orbit_per_eV_per_atom": 0.34, "dimensions_of_bonding": 3, "is_polar": false, "nearest_neighbours_Å": {"Y–S": 2.76, "Y–As": 2.86, "Y–Bi": 3.02}, "neighbours": {"Y1": "3 As (1 at 2.86 and 2 at 2.88 Å) and 3 S (2 at 2.89 and 1 at 2.90 Å) [YAs₃S₃ octahedron]", "Y2": "3 S (1 at 2.77 and 2 at 2.92 Å), 2 As at 2.87 Å and 1 Bi at 3.02 Å", "Y3": "3 S (2 at 2.76 and 1 at 2.88 Å), 1 As at 2.88 Å and 2 Bi at 3.02 Å [YS₃As, with angles of 92, 95 and 173°]", "Bi": "6 Y at 3.02 Å [octahedron, angles 85 to 95°]", "As": "6 Y (1 at 2.86, 2 at 2.87 and 3 at 2.88 Å)", "S1": "6 Y (4 at 2.76 and 2 at 2.90 Å)", "S2": "6 Y at 2.77 to 2.92 Å"}, "shortest_distances_of_other_pairs_Å": {"Y–Y": 3.71}, "lowest_mixture_of_other_formulas": [{"formula": "Y3AsS2", "space_group": "Immm", "share_of_atoms": 0.667, "formation_energy_eV_per_atom": -2.14, "structure_is_from": "Alexandria"}, {"formula": "YBi", "space_group": "Fm-3m", "share_of_atoms": 0.167, "formation_energy_eV_per_atom": -1.128, "structure_is_from": "the Materials Project"}, {"formula": "Y3As2S", "space_group": "Immm", "share_of_atoms": 0.167, "formation_energy_eV_per_atom": -2.009, "structure_is_from": "Alexandria"}], "energy_above_that_mixture_meV_per_atom": 50}, "notes_on_the_results": {"notes": ["Through its 3 As and 3 S, Y1 shares edges with 12 Y, and corners with 6 Y (Y–As/S–Y 176 to 180°). Through its 2 As and 3 S, Y2 shares edges with 8 Y, and corners with 9 Y (Y–As/S–Y 95 to 178°). Through its 1 As and 3 S, Y3 shares edges with 5 Y, and corners with 10 Y (Y–S/As–Y 95 to 180°). That count leaves out Bi.", "The formation energy is relative to hcp Y (ferromagnetic in r²SCAN, unlike the real metal; the moments lower that metal by about 40 meV per Y atom), rhombohedral Bi, black As (not its usual form) and orthorhombic S₈.", "No lower state came from starting with parallel spins."]}, "run_times": {"relaxation_and_ground_state": ["The learned potential PET-MAD, first guess at the structure, which DFT may not use (12 atoms): 9 s on 4 vCPUs (Intel Xeon).", "r²SCAN single point, 2 runs (12 atoms): 15 s (135 k-points, light settings) and 17 s (36 k-points, spin-polarised) on 4 vCPUs (AMD EPYC).", "r²SCAN single point, 3 runs (12 atoms): from 9 s to 14 s (both of those: 135 k-points, spin-polarised, light settings) on 16 vCPUs (AMD EPYC), summing to 33 s.", "r²SCAN relaxation (12 atoms, 162 k-points, 4 steps): 17 s on 16 vCPUs (AMD EPYC).", "r²SCAN single point with band energies (12 atoms, 160 k-points, bands at 225 k-points): 15 s on 16 vCPUs (AMD EPYC).", "r²SCAN single point with density of states (12 atoms, 80 k-points, 640-point k-mesh for the density of states): 14 s on 16 vCPUs (AMD EPYC).", "r²SCAN+SOC single point with density of states (12 atoms, 80 k-points, 640-point k-mesh for the density of states): 47 s on 16 vCPUs (AMD EPYC).", "Together these used 36 vCPU-minutes."]}}